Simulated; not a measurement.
{"formula": "WCo2Pt", "space_group": "I-4m2", "property": "relaxed structure and formation energy", "method": {"name": "r²SCAN", "program": "dft", "known_error": "On magnetic metals in our tests, it missed measured formation enthalpies by 0.08 eV per atom and volumes by 2% on average. Its competing phases and elements may have used any of our builds. Put on one zero, their energies agreed within 0.13 meV per atom in nine of ten, but about one magnetic run in fifty ended in another state."}, "notes": ["A learned potential took the relaxation's first steps, and DFT finished it. No distortion of lower symmetry was looked for, except any that an order of spins or orbitals brings, so the crystal may be unstable against one.", "The values with spin–orbit coupling rest on a further run, with no atom moved and the spins started along c. All the others leave it out.", "The hull is built from a list of measured and predicted phases of these elements, in the same method. Most of those were relaxed by a learned potential and then loosely by DFT, which in a few left the potential's cell as it was.", "In our tests the cohesive energies of 22 transition metals missed by 0.4 eV per atom on average, and a compound carries its elements' errors in proportion.", "The states at the Fermi level are averaged over about 0.1 eV.", "A label such as Co1 counts that element's sites, in the structure's order.", "The formation energy is relative to bcc W, ferromagnetic fcc Co (lower in r²SCAN than its usual form) and fcc Pt.", "Our list of phases has no other structure of this formula, so none was compared.", "r²SCAN puts the magnetic metals Cr, Fe and Co too low in energy beside many of their compounds, so one that has been made can seem unstable, most of all where that element is among its competing phases. In our tests, the formation energies of CoSb, Co₂P, Zr₂Co, HfCo₂, FeGe, FeSi and Cr₃Si lay about 0.1 to 0.2 eV per atom above measured ones, but those of Pt's alloys with Cr or Fe (CrPt₃, FePt, FePt₃ and Fe₃Pt) lay about as far below.", "r²SCAN can give a metal moments that are too large, or that the real one lacks, and can choose the wrong order."], "structure": {"cell": {"a": 3.708, "c": 7.575}, "sites": [["W", "2a", 0, 0, 0], ["Co", "2b", 0, 0, 0.5], ["Co", "2c", 0, 0.5, 0.25], ["Pt", "2d", 0, 0.5, 0.75]], "relaxed_in": "r²SCAN", "before_relaxation": {"source": "a calculated one from the Alexandria database", "space_group": "I-4m2", "cell": {"a": 3.707, "c": 7.639}, "sites": [["W", "2a", 0, 0, 0], ["Co", "2b", 0, 0, 0.5], ["Co", "2c", 0, 0.5, 0.25], ["Pt", "2d", 0, 0.5, 0.75]]}}, "values": {"formation_energy_eV_per_atom": -0.054, "energy_above_hull_meV_per_atom": 77, "cohesive_energy_eV_per_atom": 5.83, "band_gap_eV": 0.0, "states_at_fermi_level_per_eV_per_atom": 0.53, "unenhanced_sommerfeld_coefficient_mJ_per_K2_per_mol_of_atoms": 1.24, "density_g_per_cm3": 15.84, "volume_Å3_per_atom": 13.02, "magnetic_order": "ferromagnetic", "kind_of_order_is_decided_in_this_method": true, "net_moment_μB_per_formula_unit": 2.58, "formation_energy_with_spin_orbit_eV_per_atom": -0.05, "band_gap_with_spin_orbit_eV": 0.0, "states_at_fermi_level_with_spin_orbit_per_eV_per_atom": 0.55, "dimensions_of_bonding": 3, "is_polar": false, "nearest_neighbours_Å": {"Co–Pt": 2.62, "W–Co": 2.62}, "neighbours": {"W": "8 Co (4 at 2.62 and 4 at 2.65 Å) and 4 Pt at 2.65 Å [cuboctahedron]", "Co1": "4 W at 2.62 Å, 4 Co at 2.65 Å and 4 Pt at 2.65 Å [cuboctahedron]", "Co2": "4 Pt at 2.62 Å, 4 W at 2.65 Å and 4 Co at 2.65 Å [cuboctahedron]", "Pt": "8 Co (4 at 2.62 and 4 at 2.65 Å) and 4 W at 2.65 Å [cuboctahedron]"}, "shortest_distances_of_other_pairs_Å": {"W–W": 3.71, "Pt–Pt": 3.71}, "lowest_mixture_of_other_formulas": [{"formula": "Co", "share_of_atoms": 0.5}, {"formula": "WPt2", "space_group": "Immm", "share_of_atoms": 0.375, "formation_energy_eV_per_atom": -0.348, "structure_is_from": "the Materials Project"}, {"formula": "W", "share_of_atoms": 0.125}], "energy_above_that_mixture_meV_per_atom": 77}, "run_times": {"relaxation_and_ground_state": ["The learned potential PET-OMat, first guess at the structure, which DFT may not use (4 atoms): 12 s on 4 vCPUs (AMD EPYC).", "r²SCAN single point, 6 runs: from 7 s (4 atoms, 864 k-points, light settings) to 40 s (8 atoms, 432 k-points, spin-polarised, light settings) on 4 vCPUs (AMD EPYC), summing to 96 s.", "r²SCAN single point, 9 runs (spin-polarised): from 12 s (8 atoms, 432 k-points, light settings) to 70 s (16 atoms, 1,200 k-points) on 16 vCPUs (AMD EPYC), summing to 4.3 min.", "r²SCAN relaxation (4 atoms, 800 k-points, spin-polarised, 5 steps): 26 s on 4 vCPUs (AMD EPYC).", "r²SCAN relaxation, 6 runs (spin-polarised): from 18 s (4 atoms, 3,888 k-points, 4 steps) to 61 s (16 atoms, 192 k-points, 11 steps) on 16 vCPUs (AMD EPYC), summing to 3.0 min.", "r²SCAN single point (4 atoms, 864 k-points, spin-polarised, light settings): 1.9 min on 4 vCPUs (AMD EPYC).", "r²SCAN single point with band energies (4 atoms, 4,800 k-points, bands at 336 k-points, spin-polarised): 20 s on 16 vCPUs (AMD EPYC).", "r²SCAN single point with density of states (4 atoms, 3,456 k-points, spin-polarised): 14 s on 16 vCPUs (AMD EPYC).", "r²SCAN+SOC single point with density of states (4 atoms, 3,456 k-points): 40 s on 16 vCPUs (AMD EPYC).", "Together these used 2.6 vCPU-hours."]}}